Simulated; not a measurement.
{"material": "amorphous SiO₂/largely crystalline HfO₂ with an oxide layer of 50% Mo and 50% P", "family": "dipole layers between amorphous silica and largely crystalline hafnia", "design": {"dopant": "Mo", "codopant": "P", "share": 50}, "added_cations_1e14_per_cm2": {"Mo": 3.63, "P": 3.63}, "method": "Learned potentials made this structure. NEP89 quenched the two films, and PET-MAD relaxed them, and then, with every mass set to 25 u, melted the middle of the stack at 5000 K, held it at 3200 K for 4.5 ps, cooled it to 1400 K in 9 ps and then to 100 K, and relaxed it. r²SCAN at 500 eV (PAW, Γ point, dipole correction) then relaxed it for up to 12 steps, towards 0.12 eV/Å. Atoms tagged 0 stayed where the potentials put them, and those tagged 2 moved as one body. The undoped stacks' and crystalline oxides' values were calculated beforehand in the DFT code, with the same PAW files. A threshold shift is the vacuum step of a blank, which is the same stack with a layer of HfO₂, less this stack's. In trials with P alone, no chain of bonds joined the silica to the hafnia in 3 of 16 cells. The shift of such a cell is that of two separate faces with the oxide between them, and not of a bonded gate stack.", "check_against_measurements": "This method missed its check: for six elements, differences between mean shifts were 0.32 V off, where 0.25 was allowed and predicting no change gives 0.44. That supports a large change's direction, and not its size. The other quantities are unchecked. No measured shift was compared for Mo. No measured shift was compared for P.", "limits": "There is no silicon channel, gate metal or fixed charge, and the layer was put at the interface by hand. The potentials have no explicit long-range electrostatics. PET-MAD's energies favour large dipoles more than r²SCAN's do, so it probably exaggerates differences between layers. The slab's free faces can set its gap. The melt's height is fixed by an assumed volume for each oxide, which the added thickness mostly repeats.", "note": "This is one small glass. Its step scatters from glass to glass by 0.6 to 1.2 V, depending on the layer, so only the mean of many is a prediction. A state's shares are as the DFT code divides it among the atoms, and another division would give other shares.", "zero_of_the_shifts": "The blank only adds HfO₂ to HfO₂, which should shift nothing, yet its vacuum step lies 0.26 ± 0.05 V from that of the stack with no layer, for an unknown cause. So the zero of these shifts is unsure by about that much, and those from the blank were mostly more negative than the measured ones.", "threshold_shift_of_all_cells_V": {"mean": -0.335, "standard_error": 0.084, "cells": 124, "mean_from_the_stack_with_no_layer": -0.061}, "r2SCAN": {"vacuum_step_hafnia_less_silica_eV": -1.333, "slab_gap_eV": 1.681, "highest_filled_state_shares": {"O": 0.95, "Si": 0.0, "Hf": 0.05, "Mo": 0.0, "P": 0.0}, "lowest_empty_state_shares": {"O": 0.37, "Si": 0.01, "Hf": 0.03, "Mo": 0.59, "P": 0.01}, "threshold_shift_V": -0.563, "largest_force_left_eV_per_angstrom": 0.427, "dopants": {"Mo": {"effective_coordination_number": 4.62, "oxygen_bond_angstrom": 1.84, "share_of_its_oxygens_on_Si": 0.1, "share_of_its_oxygens_on_Hf": 0.71}, "P": {"effective_coordination_number": 3.88, "oxygen_bond_angstrom": 1.536, "share_of_its_oxygens_on_Si": 0.27, "share_of_its_oxygens_on_Hf": 0.33}}, "Si_O_Si_bridges": 44, "oxygens_on_one_Si": 8, "O_O_bonds": 0}, "structure_from_the_learned_potentials": {"cell_angstrom": [10.5, 10.5, 31.0], "elements": "O O O O Si Si O Si Si Si Si O O Si O O O O Si O O O Si O O O Si Si O Si Si Si Si O O O O Si O O O Si O Si O O O O Si O O O O O O Si Si O Si O O O O O Si O O O O Si O O Hf O O O O O O O O O O O O O O Hf O Hf O Hf O O Hf O O O O O Hf Hf O Hf O O O O O Hf O Hf Hf Hf O Hf O Hf O Hf O O O O O O Hf Hf Hf O Hf O O O Hf Hf Hf O O O O Hf Hf O O O O O Mo O Mo P O O P O Mo P O O O O O O O P O O Mo O O O O O", "tags": "111001101011111101001001001001000101011101111011100000110100111010100101112111121122211222112212121121212222222112221212121211122212112121121112111111111111111111111111111111", "positions_angstrom": [[1.47, 3.113, 10.617], [6.551, 9.069, 12.396], [8.967, 5.179, 12.515], [1.158, 9.436, 7.496], [10.282, 9.322, 8.302], [1.403, 6.512, 17.189], [9.673, 9.611, 12.352], [3.871, 9.848, 6.81], [1.149, 2.378, 12.041], [7.702, 5.45, 6.761], [4.198, 0.063, 9.623], [3.485, 7.501, 10.43], [0.853, 5.635, 11.396], [5.623, 7.792, 12.699], [1.615, 8.7, 12.096], [10.182, 2.925, 12.448], [6.388, 6.367, 6.562], [1.137, 0.783, 12.221], [8.786, 3.986, 9.154], [4.925, 8.612, 6.64], [10.25, 4.625, 9.304], [4.45, 1.598, 9.131], [5.206, 7.167, 7.323], [8.064, 9.612, 10.364], [5.641, 7.363, 8.888], [8.546, 9.056, 5.722], [10.487, 8.121, 14.911], [4.771, 2.083, 7.618], [7.656, 3.997, 6.027], [1.155, 4.639, 10.08], [1.164, 9.407, 5.884], [3.706, 4.853, 8.218], [9.131, 0.048, 6.125], [4.671, 5.116, 9.533], [3.899, 6.18, 7.283], [8.281, 3.479, 10.587], [9.299, 10.493, 7.755], [8.772, 3.634, 12.134], [4.102, 8.333, 12.799], [0.984, 7.444, 15.967], [9.624, 7.906, 7.841], [9.394, 8.923, 10.939], [10.277, 7.085, 13.656], [6.733, 10.05, 11.132], [5.657, 9.966, 9.956], [0.422, 7.996, 5.476], [3.352, 10.174, 10.942], [5.753, 6.727, 11.474], [4.867, 6.635, 10.116], [3.931, 3.467, 7.386], [6.352, 2.299, 7.486], [4.395, 0.877, 6.575], [0.125, 0.099, 5.418], [2.744, 9.601, 5.625], [5.275, 3.132, 11.713], [0.694, 9.863, 12.813], [9.46, 7.758, 6.206], [9.351, 7.331, 11.15], [7.792, 2.586, 6.832], [8.871, 6.288, 5.986], [6.146, 7.193, 14.126], [6.719, 1.056, 11.759], [2.332, 3.147, 17.753], [8.246, 1.367, 5.843], [3.118, 8.655, 11.532], [8.867, 2.793, 8.044], [2.472, 2.72, 12.927], [2.251, 5.004, 8.917], [7.91, 5.144, 8.367], [10.071, 6.323, 12.203], [3.472, 9.816, 8.398], [0.043, 9.34, 9.873], [2.042, 2.69, 19.99], [0.899, 6.968, 18.649], [1.485, 9.441, 25.579], [7.912, 2.677, 15.797], [10.412, 9.723, 17.525], [7.191, 2.531, 18.376], [6.089, 3.787, 20.597], [6.728, 5.943, 25.582], [2.886, 0.849, 19.789], [3.194, 4.402, 19.931], [1.8, 7.691, 23.762], [9.543, 9.446, 25.529], [9.54, 5.95, 25.536], [3.207, 9.347, 21.886], [8.5, 0.862, 19.876], [5.58, 0.694, 25.15], [4.33, 4.201, 23.569], [8.172, 5.947, 24.06], [0.916, 4.985, 16.722], [4.406, 4.376, 21.546], [4.33, 0.694, 23.564], [7.056, 4.196, 23.766], [3.626, 4.392, 16.781], [7.055, 0.695, 23.766], [3.181, 6.052, 21.907], [4.286, 5.953, 25.527], [6.988, 5.527, 18.402], [0.616, 5.766, 21.515], [5.584, 4.195, 25.153], [7.126, 9.663, 20.248], [7.054, 7.695, 23.768], [4.23, 0.483, 21.384], [1.803, 0.694, 23.762], [9.582, 0.695, 23.576], [9.542, 2.445, 25.53], [6.729, 9.445, 25.582], [1.801, 4.197, 23.756], [2.918, 9.443, 24.046], [4.287, 9.446, 25.519], [9.76, 0.702, 21.511], [1.9, 6.009, 20.135], [0.338, 0.693, 25.157], [9.581, 4.197, 23.577], [5.58, 7.694, 25.154], [9.111, 8.558, 15.807], [0.338, 4.194, 25.157], [3.68, 7.349, 19.767], [0.335, 7.692, 25.16], [8.378, 9.68, 21.819], [1.484, 5.94, 25.58], [8.05, 9.08, 18.178], [1.485, 2.447, 25.573], [10.318, 2.157, 16.273], [3.42, 2.468, 21.779], [6.982, 4.228, 16.964], [2.921, 5.945, 24.048], [8.17, 9.445, 24.058], [4.287, 2.446, 25.518], [9.87, 4.251, 21.5], [6.729, 2.445, 25.577], [3.394, 4.116, 14.839], [0.496, 9.989, 20.542], [8.172, 2.445, 24.056], [7.14, 5.729, 20.358], [2.919, 2.446, 24.044], [6.608, 7.709, 20.259], [8.45, 2.406, 21.925], [9.583, 7.692, 23.576], [8.426, 5.709, 21.888], [4.736, 7.773, 21.537], [1.261, 10.382, 18.844], [4.33, 7.693, 23.566], [9.183, 4.025, 17.586], [5.618, 4.849, 13.642], [5.657, 5.953, 21.743], [5.7, 9.543, 21.743], [0.3, 3.425, 17.592], [5.325, 5.605, 16.002], [7.405, 2.438, 20.069], [6.202, 2.258, 12.6], [7.524, 3.003, 12.96], [0.717, 9.479, 14.389], [8.94, 1.602, 15.59], [5.348, 2.005, 13.81], [3.966, 3.801, 13.133], [6.175, 5.752, 14.734], [5.064, 9.691, 19.228], [3.427, 5.063, 12.176], [0.572, 2.445, 21.412], [5.185, 8.08, 17.006], [6.073, 1.195, 20.592], [0.65, 4.248, 19.435], [2.686, 9.303, 17.762], [8.974, 9.511, 17.072], [9.241, 1.064, 14.268], [3.012, 6.284, 17.375], [4.174, 8.464, 18.283], [8.508, 3.991, 20.004], [0.541, 1.768, 18.752], [8.444, 0.416, 16.59], [7.556, 5.363, 15.228], [5.183, 3.447, 17.301]]}, "structure_after_r2SCAN": {"cell_angstrom": [10.5, 10.5, 31.0], "elements": "O O O O Si Si O Si Si Si Si O O Si O O O O Si O O O Si O O O Si Si O Si Si Si Si O O O O Si O O O Si O Si O O O O Si O O O O O O Si Si O Si O O O O O Si O O O O Si O O Hf O O O O O O O O O O O O O O Hf O Hf O Hf O O Hf O O O O O Hf Hf O Hf O O O O O Hf O Hf Hf Hf O Hf O Hf O Hf O O O O O O Hf Hf Hf O Hf O O O Hf Hf Hf O O O O Hf Hf O O O O O Mo O Mo P O O P O Mo P O O O O O O O P O O Mo O O O O O", "tags": "111001101011111101001001001001000101011101111011100000110100111010100101112111121122211222112212121121212222222112221212121211122212112121121112111111111111111111111111111111", "positions_angstrom": [[1.642, 3.06, 10.581], [6.546, 9.081, 12.263], [9.137, 5.092, 12.558], [1.158, 9.436, 7.496], [10.282, 9.322, 8.302], [2.114, 6.451, 17.258], [9.88, 9.631, 12.411], [3.871, 9.848, 6.81], [1.294, 2.352, 12.015], [7.702, 5.45, 6.761], [4.319, 0.03, 9.579], [3.556, 7.421, 10.466], [1.004, 5.535, 11.417], [5.778, 7.719, 12.635], [1.758, 8.716, 12.062], [10.262, 2.806, 12.27], [6.388, 6.367, 6.562], [1.434, 0.757, 12.175], [8.786, 3.986, 9.154], [4.925, 8.612, 6.64], [10.27, 4.549, 9.376], [4.45, 1.598, 9.131], [5.206, 7.167, 7.323], [8.224, 9.5, 10.396], [5.641, 7.363, 8.888], [8.546, 9.056, 5.722], [11.004, 7.917, 14.946], [4.771, 2.083, 7.618], [7.656, 3.997, 6.027], [1.213, 4.564, 10.081], [1.164, 9.407, 5.884], [3.706, 4.853, 8.218], [9.131, 0.048, 6.125], [4.69, 5.07, 9.528], [3.899, 6.18, 7.283], [8.243, 3.52, 10.587], [9.299, 10.493, 7.755], [8.86, 3.574, 12.094], [4.232, 8.169, 12.842], [1.525, 7.245, 16.0], [9.624, 7.906, 7.841], [9.582, 8.896, 11.014], [10.642, 6.89, 13.733], [6.841, 10.021, 10.992], [5.847, 10.011, 9.735], [0.422, 7.996, 5.476], [3.659, 10.074, 10.984], [5.878, 6.646, 11.417], [4.924, 6.582, 10.107], [3.931, 3.467, 7.386], [6.352, 2.299, 7.486], [4.395, 0.877, 6.575], [0.125, 0.099, 5.418], [2.744, 9.601, 5.625], [5.323, 2.976, 11.906], [0.905, 9.899, 12.881], [9.46, 7.758, 6.206], [9.549, 7.312, 11.306], [7.792, 2.586, 6.832], [8.871, 6.288, 5.986], [6.535, 7.112, 13.949], [6.862, 1.039, 11.6], [3.187, 2.922, 17.802], [8.246, 1.367, 5.843], [3.271, 8.587, 11.575], [8.867, 2.793, 8.044], [2.518, 2.858, 12.973], [2.251, 5.004, 8.917], [7.91, 5.144, 8.367], [10.269, 6.225, 12.267], [3.472, 9.816, 8.398], [0.144, 9.303, 9.861], [2.933, 2.446, 20.005], [1.613, 6.78, 18.751], [2.374, 9.17, 25.526], [8.912, 2.623, 15.624], [11.068, 9.545, 17.538], [8.01, 2.325, 18.229], [6.967, 3.523, 20.52], [7.616, 5.672, 25.529], [3.671, 0.6, 19.738], [4.045, 4.2, 19.883], [2.688, 7.42, 23.709], [10.432, 9.175, 25.476], [10.428, 5.679, 25.484], [4.072, 9.073, 21.838], [9.365, 0.653, 19.792], [6.469, 0.422, 25.098], [5.219, 3.93, 23.516], [9.061, 5.676, 24.007], [2.005, 4.843, 16.842], [5.297, 4.126, 21.492], [5.218, 0.422, 23.511], [7.944, 3.924, 23.713], [4.324, 4.402, 16.818], [7.943, 0.424, 23.713], [4.061, 5.774, 21.886], [5.174, 5.682, 25.474], [7.84, 5.301, 18.302], [1.5, 5.471, 21.594], [6.473, 3.924, 25.101], [7.954, 9.449, 20.231], [7.943, 7.424, 23.716], [5.093, 0.186, 21.284], [2.692, 0.422, 23.709], [10.471, 0.424, 23.523], [10.43, 2.174, 25.478], [7.617, 9.174, 25.529], [2.689, 3.926, 23.704], [3.806, 9.172, 23.993], [5.176, 9.175, 25.466], [10.608, 0.475, 21.471], [2.731, 5.798, 20.187], [1.226, 0.422, 25.104], [10.47, 3.926, 23.524], [6.468, 7.423, 25.102], [9.664, 8.379, 15.872], [1.227, 3.923, 25.105], [4.496, 7.052, 19.776], [1.224, 7.421, 25.107], [9.247, 9.454, 21.75], [2.373, 5.669, 25.527], [8.646, 9.085, 18.137], [2.373, 2.176, 25.52], [11.219, 1.947, 16.344], [4.319, 2.208, 21.698], [7.865, 4.019, 16.857], [3.809, 5.674, 23.996], [9.059, 9.174, 24.005], [5.176, 2.175, 25.465], [10.727, 3.981, 21.456], [7.617, 2.174, 25.525], [3.825, 3.881, 14.98], [1.325, 9.754, 20.477], [9.061, 2.174, 24.004], [8.011, 5.503, 20.28], [3.808, 2.175, 23.991], [7.486, 7.478, 20.216], [9.298, 2.161, 21.857], [10.471, 7.421, 23.523], [9.288, 5.422, 21.802], [5.61, 7.551, 21.475], [2.024, 10.202, 18.778], [5.218, 7.422, 23.513], [10.197, 4.043, 17.443], [5.908, 4.722, 13.63], [6.528, 5.706, 21.648], [6.589, 9.307, 21.766], [1.219, 3.248, 17.657], [5.509, 5.819, 15.833], [8.282, 2.2, 19.931], [6.371, 2.061, 12.676], [7.688, 2.86, 12.97], [1.14, 9.298, 14.391], [9.906, 1.496, 15.554], [5.686, 1.616, 13.902], [4.112, 3.809, 13.207], [6.449, 5.705, 14.657], [5.669, 9.341, 19.414], [3.573, 5.246, 12.549], [1.445, 2.182, 21.399], [6.033, 8.009, 17.094], [6.922, 0.925, 20.438], [1.495, 4.021, 19.472], [3.434, 9.158, 17.69], [9.632, 9.418, 17.055], [10.296, 0.985, 14.238], [3.754, 6.433, 17.435], [4.847, 8.202, 18.248], [9.401, 3.714, 19.887], [1.336, 1.599, 18.77], [9.231, 0.326, 16.457], [7.821, 5.276, 15.183], [6.001, 3.466, 17.035]]}, "run_times": ["melt and quench of 2 cells with the learned potential PET-MAD, 64 runs (174 atoms): 2,265 to 5,448 s each on 4 vCPUs (AMD EPYC, Intel Xeon).", "r²SCAN relaxation, 127 runs (174 atoms): 117 to 1,138 s each on 16 vCPUs (AMD EPYC, Intel Xeon).", "HSE06 single point, 4 runs (174 atoms): 547 to 857 s each on 16 vCPUs (AMD EPYC)."]}